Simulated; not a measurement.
{"material": "amorphous SiO₂/largely crystalline HfO₂ with an oxide layer of Sn", "family": "dipole layers between amorphous silica and largely crystalline hafnia", "design": {"dopant": "Sn", "codopant": null, "share": 50}, "added_cations_1e14_per_cm2": {"Sn": 7.26}, "method": "Learned potentials made this structure. NEP89 quenched the two films, and PET-MAD relaxed them, and then, with every mass set to 25 u, melted the middle of the stack at 5000 K, held it at 3200 K for 4.5 ps, cooled it to 1400 K in 9 ps and then to 100 K, and relaxed it. r²SCAN at 500 eV (PAW, Γ point, dipole correction) then relaxed it for up to 12 steps, towards 0.12 eV/Å. Atoms tagged 0 stayed where the potentials put them, and those tagged 2 moved as one body. The undoped stacks' and crystalline oxides' values were calculated beforehand in the DFT code, with the same PAW files. A threshold shift is the vacuum step of a blank, which is the same stack with a layer of HfO₂, less this stack's.", "check_against_measurements": "This method missed its check: for six elements, differences between mean shifts were 0.32 V off, where 0.25 was allowed and predicting no change gives 0.44. That supports a large change's direction, and not its size. The other quantities are unchecked. No measured shift was compared for Sn.", "limits": "There is no silicon channel, gate metal or fixed charge, and the layer was put at the interface by hand. The potentials have no explicit long-range electrostatics. PET-MAD's energies favour large dipoles more than r²SCAN's do, so it probably exaggerates differences between layers. The slab's free faces can set its gap. The melt's height is fixed by an assumed volume for each oxide, which the added thickness mostly repeats.", "note": "This is one small glass. Its step scatters from glass to glass by 0.6 to 1.2 V, depending on the layer, so only the mean of many is a prediction. A state's shares are as the DFT code divides it among the atoms, and another division would give other shares.", "zero_of_the_shifts": "The blank only adds HfO₂ to HfO₂, which should shift nothing, yet its vacuum step lies 0.26 ± 0.05 V from that of the stack with no layer, for an unknown cause. So the zero of these shifts is unsure by about that much, and those from the blank were mostly more negative than the measured ones. This layer's mean shift is negative from the blank and positive from the stack with no layer, so the calculation doesn't show which way it moves a threshold.", "threshold_shift_of_all_cells_V": {"mean": -0.005, "standard_error": 0.066, "cells": 121, "mean_from_the_stack_with_no_layer": 0.246}, "r2SCAN": {"vacuum_step_hafnia_less_silica_eV": -1.349, "slab_gap_eV": 2.954, "highest_filled_state_shares": {"O": 0.95, "Si": 0.0, "Hf": 0.04, "Sn": 0.01}, "lowest_empty_state_shares": {"O": 0.6, "Si": 0.01, "Hf": 0.06, "Sn": 0.33}, "threshold_shift_V": 0.333, "largest_force_left_eV_per_angstrom": 0.116, "dopants": {"Sn": {"effective_coordination_number": 4.72, "oxygen_bond_angstrom": 2.015, "share_of_its_oxygens_on_Si": 0.3, "share_of_its_oxygens_on_Hf": 0.5}}, "Si_O_Si_bridges": 44, "oxygens_on_one_Si": 8, "O_O_bonds": 0}, "structure_from_the_learned_potentials": {"cell_angstrom": [10.5, 10.5, 29.0], "elements": "O Si O O O Si Si Si Si O O Si O O O O Si O O O O O O Si O Si O O O O O Si O O O O Si O O Si O O Si O Si Si O O O Si Si Si Si O Si Si O Si O O O Si Si O O O O O O O O O O Hf O O O Hf Hf Hf O O O Hf O O O O Hf Hf Hf Hf O Hf Hf O O O O O Hf Hf O O O Hf Hf Hf O O O O O O O Hf O O O O O O O Hf O O Hf Hf Hf O O Hf O O O O Hf O O O O O O Hf Sn O O O O Sn O O O O O O O O Sn O O Sn Sn O Sn O Sn Sn", "tags": "100111011111110000011000110101110111101010111000010100011101000001110001222211122121211111112122112221212221222211121112211212122111221122112212111111111111111111111111", "positions_angstrom": [[4.947, 6.966, 11.545], [4.524, 10.298, 5.7], [1.972, 4.996, 6.246], [3.445, 0.142, 9.74], [1.335, 3.714, 9.836], [4.762, 3.004, 11.672], [3.104, 3.962, 6.817], [1.833, 7.044, 14.17], [5.728, 8.283, 10.98], [9.578, 6.691, 10.375], [9.88, 2.094, 10.799], [1.043, 9.838, 12.924], [4.213, 1.456, 12.132], [1.834, 1.739, 11.315], [4.598, 0.019, 7.338], [3.506, 0.895, 5.037], [0.924, 6.164, 6.712], [7.426, 4.479, 6.094], [9.435, 8.549, 8.41], [0.563, 3.922, 12.361], [8.036, 0.803, 12.091], [1.912, 10.171, 6.642], [0.801, 6.593, 8.281], [9.848, 1.529, 6.045], [5.42, 9.54, 11.92], [8.185, 6.515, 11.237], [3.828, 8.836, 5.476], [10.359, 10.058, 11.789], [4.62, 3.964, 6.15], [4.432, 4.389, 12.485], [2.97, 5.584, 10.665], [9.614, 7.014, 8.783], [3.237, 8.404, 7.995], [6.348, 2.784, 11.635], [8.582, 6.102, 12.738], [0.868, 0.421, 14.08], [3.009, 0.656, 11.231], [7.57, 10.186, 7.294], [8.415, 3.176, 13.272], [2.565, 8.672, 6.521], [1.082, 8.343, 13.586], [9.697, 3.078, 6.451], [7.372, 2.138, 12.742], [7.306, 7.883, 11.106], [3.855, 5.861, 11.984], [2.15, 1.126, 5.92], [9.974, 0.565, 7.358], [9.91, 5.659, 6.328], [6.497, 2.114, 6.681], [2.858, 4.259, 9.77], [7.138, 0.727, 6.11], [9.304, 0.601, 11.111], [8.919, 4.444, 6.8], [8.658, 4.427, 8.418], [4.135, 9.626, 8.623], [7.332, 5.187, 8.906], [5.285, 8.79, 9.477], [0.729, 2.906, 11.121], [6.092, 4.233, 8.296], [2.465, 9.909, 12.093], [2.488, 2.455, 6.816], [8.942, 10.105, 8.176], [6.124, 3.7, 6.752], [1.508, 7.546, 6.038], [8.492, 1.073, 5.265], [7.251, 5.348, 10.508], [8.73, 0.11, 9.684], [7.968, 6.632, 8.341], [3.309, 4.565, 8.282], [6.03, 0.002, 5.164], [0.724, 1.404, 5.188], [3.97, 3.16, 10.274], [3.589, 2.773, 22.145], [5.339, 3.889, 22.426], [0.092, 5.3, 21.944], [5.332, 5.26, 23.895], [1.86, 6.711, 19.771], [7.118, 0.262, 19.829], [7.005, 5.394, 19.824], [7.092, 1.306, 23.536], [7.09, 0.05, 21.954], [8.815, 1.456, 20.163], [1.838, 0.01, 23.908], [5.368, 2.643, 17.879], [7.087, 8.024, 22.136], [3.57, 9.205, 18.549], [1.728, 9.431, 20.218], [5.418, 6.269, 15.031], [1.684, 8.269, 18.459], [3.575, 0.365, 19.816], [0.198, 5.482, 19.835], [3.825, 10.142, 16.554], [3.578, 5.3, 21.944], [8.858, 2.842, 18.689], [8.843, 3.888, 22.429], [8.836, 5.263, 23.896], [5.364, 1.377, 19.708], [5.38, 4.172, 20.349], [8.845, 0.011, 23.906], [5.34, 0.011, 23.909], [5.337, 9.141, 22.436], [3.629, 5.275, 19.848], [3.586, 0.049, 21.952], [1.803, 9.697, 16.744], [0.092, 2.773, 22.147], [3.583, 6.551, 23.53], [1.84, 3.891, 22.432], [0.013, 0.236, 19.81], [0.091, 0.051, 21.948], [0.086, 8.025, 22.14], [5.343, 2.453, 23.955], [1.832, 7.704, 23.959], [8.898, 4.124, 20.292], [5.452, 9.402, 20.285], [7.192, 9.46, 18.156], [3.591, 1.304, 23.536], [7.427, 1.512, 17.986], [8.917, 6.578, 19.824], [5.276, 6.622, 20.224], [1.842, 2.453, 23.963], [5.337, 7.701, 23.958], [0.156, 6.759, 17.812], [7.107, 3.934, 18.387], [7.084, 6.554, 23.525], [10.408, 9.22, 18.412], [7.082, 5.299, 21.94], [5.324, 7.991, 18.778], [8.838, 9.141, 22.432], [0.092, 1.302, 23.536], [0.07, 4.078, 18.237], [5.491, 0.951, 16.503], [8.75, 7.962, 18.373], [7.094, 2.774, 22.142], [8.833, 7.703, 23.956], [9.105, 0.24, 15.704], [1.782, 4.224, 20.329], [1.835, 9.141, 22.433], [3.585, 8.024, 22.145], [2.585, 7.102, 15.62], [6.728, 9.437, 14.775], [1.836, 5.261, 23.906], [8.841, 2.454, 23.962], [8.738, 9.374, 20.259], [0.085, 6.555, 23.529], [5.363, 10.489, 13.581], [3.526, 1.238, 17.88], [5.147, 8.556, 16.74], [8.438, 7.72, 16.353], [6.456, 1.567, 13.976], [0.486, 0.588, 16.027], [1.804, 1.457, 19.773], [10.336, 1.423, 18.084], [4.929, 3.901, 16.455], [3.64, 3.596, 18.698], [9.427, 4.332, 15.539], [3.931, 6.488, 18.088], [2.192, 4.673, 16.798], [0.62, 5.952, 14.458], [9.657, 4.643, 13.561], [2.913, 6.448, 13.138], [6.912, 6.827, 18.273], [7.319, 0.19, 16.38], [0.366, 5.291, 16.43], [3.771, 10.164, 14.606], [6.62, 7.613, 15.685], [1.552, 2.208, 16.221], [3.931, 5.606, 16.253], [1.904, 2.745, 18.098]]}, "structure_after_r2SCAN": {"cell_angstrom": [10.5, 10.5, 29.0], "elements": "O Si O O O Si Si Si Si O O Si O O O O Si O O O O O O Si O Si O O O O O Si O O O O Si O O Si O O Si O Si Si O O O Si Si Si Si O Si Si O Si O O O Si Si O O O O O O O O O O Hf O O O Hf Hf Hf O O O Hf O O O O Hf Hf Hf Hf O Hf Hf O O O O O Hf Hf O O O Hf Hf Hf O O O O O O O Hf O O O O O O O Hf O O Hf Hf Hf O O Hf O O O O Hf O O O O O O Hf Sn O O O O Sn O O O O O O O O Sn O O Sn Sn O Sn O Sn Sn", "tags": "100111011111110000011000110101110111101010111000010100011101000001110001222211122121211111112122112221212221222211121112211212122111221122112212111111111111111111111111", "positions_angstrom": [[4.926, 6.977, 11.511], [4.524, 10.298, 5.7], [1.972, 4.996, 6.246], [3.434, 0.164, 9.71], [1.282, 3.746, 9.798], [4.733, 3.037, 11.635], [3.104, 3.962, 6.817], [1.761, 7.106, 14.075], [5.704, 8.303, 10.965], [9.558, 6.698, 10.366], [9.832, 2.119, 10.762], [0.981, 9.892, 12.854], [4.168, 1.492, 12.095], [1.794, 1.783, 11.278], [4.598, 0.019, 7.338], [3.506, 0.895, 5.037], [0.924, 6.164, 6.712], [7.426, 4.479, 6.094], [9.435, 8.549, 8.41], [0.506, 3.949, 12.325], [7.992, 0.829, 12.069], [1.912, 10.171, 6.642], [0.801, 6.593, 8.281], [9.848, 1.529, 6.045], [5.36, 9.549, 11.898], [8.15, 6.556, 11.205], [3.828, 8.836, 5.476], [10.309, 10.085, 11.716], [4.62, 3.964, 6.15], [4.42, 4.418, 12.458], [2.929, 5.597, 10.656], [9.617, 7.016, 8.773], [3.237, 8.404, 7.995], [6.312, 2.797, 11.562], [8.512, 6.16, 12.716], [0.768, 0.478, 14.0], [2.962, 0.698, 11.178], [7.57, 10.186, 7.294], [8.372, 3.218, 13.201], [2.565, 8.672, 6.521], [1.008, 8.388, 13.48], [9.697, 3.078, 6.451], [7.331, 2.175, 12.688], [7.284, 7.928, 11.084], [3.831, 5.885, 11.959], [2.15, 1.126, 5.92], [9.974, 0.565, 7.358], [9.91, 5.659, 6.328], [6.497, 2.114, 6.681], [2.81, 4.279, 9.754], [7.138, 0.727, 6.11], [9.249, 0.631, 11.074], [8.919, 4.444, 6.8], [8.658, 4.427, 8.418], [4.135, 9.626, 8.623], [7.33, 5.198, 8.885], [5.285, 8.802, 9.462], [0.677, 2.937, 11.082], [6.092, 4.233, 8.296], [2.407, 9.956, 12.034], [2.488, 2.455, 6.816], [8.942, 10.105, 8.176], [6.124, 3.7, 6.752], [1.508, 7.546, 6.038], [8.492, 1.073, 5.265], [7.227, 5.383, 10.481], [8.673, 0.126, 9.662], [7.977, 6.632, 8.313], [3.309, 4.565, 8.282], [6.03, 0.002, 5.164], [0.724, 1.404, 5.188], [3.915, 3.178, 10.26], [3.388, 2.994, 22.009], [5.138, 4.111, 22.29], [-0.109, 5.521, 21.808], [5.131, 5.482, 23.759], [1.679, 6.902, 19.62], [6.924, 0.461, 19.696], [6.815, 5.584, 19.692], [6.89, 1.528, 23.4], [6.888, 0.271, 21.818], [8.602, 1.667, 20.022], [1.636, 0.231, 23.772], [5.189, 2.788, 17.72], [6.885, 8.245, 22.001], [3.378, 9.369, 18.425], [1.537, 9.645, 20.085], [5.307, 6.37, 14.989], [1.486, 8.467, 18.335], [3.369, 0.553, 19.676], [0.011, 5.68, 19.713], [3.651, 10.279, 16.419], [3.376, 5.522, 21.809], [8.648, 3.044, 18.544], [8.641, 4.109, 22.293], [8.634, 5.484, 23.76], [5.163, 1.559, 19.542], [5.196, 4.368, 20.22], [8.643, 0.232, 23.77], [5.138, 0.232, 23.773], [5.135, 9.362, 22.3], [3.442, 5.442, 19.717], [3.385, 0.27, 21.816], [1.614, 9.872, 16.621], [-0.11, 2.994, 22.011], [3.381, 6.773, 23.394], [1.638, 4.112, 22.297], [-0.192, 0.446, 19.676], [-0.111, 0.272, 21.812], [-0.116, 8.246, 22.004], [5.142, 2.674, 23.82], [1.63, 7.925, 23.824], [8.682, 4.328, 20.15], [5.258, 9.606, 20.148], [7.043, 9.664, 18.004], [3.389, 1.525, 23.4], [7.223, 1.714, 17.825], [8.739, 6.78, 19.692], [5.086, 6.82, 20.12], [1.64, 2.674, 23.827], [5.136, 7.922, 23.822], [-0.025, 6.958, 17.677], [6.892, 4.128, 18.247], [6.883, 6.775, 23.389], [10.221, 9.418, 18.294], [6.88, 5.52, 21.804], [5.122, 8.165, 18.676], [8.636, 9.362, 22.296], [-0.11, 1.523, 23.4], [-0.145, 4.27, 18.116], [5.306, 1.077, 16.381], [8.586, 8.156, 18.25], [6.892, 2.996, 22.006], [8.631, 7.924, 23.821], [8.913, 0.533, 15.509], [1.589, 4.42, 20.187], [1.634, 9.362, 22.297], [3.383, 8.245, 22.01], [2.467, 7.237, 15.539], [6.602, 9.546, 14.705], [1.634, 5.482, 23.77], [8.639, 2.675, 23.827], [8.535, 9.58, 20.123], [-0.116, 6.776, 23.394], [5.266, 10.577, 13.5], [3.312, 1.405, 17.721], [4.968, 8.696, 16.629], [8.306, 7.872, 16.238], [6.388, 1.637, 13.918], [0.297, 0.762, 15.916], [1.598, 1.655, 19.606], [10.105, 1.59, 17.937], [4.683, 3.988, 16.268], [3.483, 3.74, 18.593], [9.248, 4.514, 15.457], [3.804, 6.613, 17.974], [2.004, 4.852, 16.763], [0.56, 6.002, 14.359], [9.589, 4.7, 13.489], [2.882, 6.471, 13.113], [6.728, 7.027, 18.15], [7.158, 0.366, 16.247], [0.189, 5.466, 16.342], [3.648, 10.272, 14.482], [6.468, 7.742, 15.644], [1.306, 2.424, 16.07], [3.77, 5.734, 16.154], [1.744, 2.942, 17.936]]}, "run_times": ["melt and quench of 2 cells with the learned potential PET-MAD, 64 runs (168 atoms): 2,210 to 6,397 s each on 4 vCPUs (AMD EPYC, Intel Xeon).", "r²SCAN relaxation, 126 runs (168 atoms): 108 to 1,826 s each on 16 vCPUs (AMD EPYC, Intel Xeon).", "HSE06 single point, 4 runs (168 atoms): 455 to 894 s each on 16 vCPUs (AMD EPYC, Intel Xeon)."]}